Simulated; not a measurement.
{"formula": "Zn4B6O13", "space_group": "I-43m", "property": "point defect", "of": {"defect": "Mn on Zn's site"}, "method": {"name": "r²SCAN supercell at one k-point, searched from several starting structures in PBEsol, corrected for its size, and set against HSE06's band edges", "program": "VASP 6.6.1, with our DFT code for the band edges and the permittivity, and pydefect 0.10.1 for the correction", "known_error": "Twenty-nine levels of Ti to Cu, nearly all in tetrahedral semiconductors, were 0.2 eV from measured ones on average, but both in gaps of over 3.5 eV were 0.8 too high; formation energies were 0.5 eV off for Schottky and Frenkel pairs, nearly all in halides, and a like calculation of neutral oxygen vacancies was 0.8 eV off."}, "notes": ["The remaining notes are on the crystal's structure and ground state.", "The gap in r²SCAN is typically 20 to 30% too narrow, by our tests."], "caution": "Some of these results are doubtful; see the notes after them.", "structure": {"cell": {"a": 7.462}, "sites": [["Zn", "8c", 0.1527, 0.1527, 0.1527], ["B", "12d", 0.25, 0.5, 0], ["O", "2a", 0, 0, 0], ["O", "24g", 0.14, 0.14, 0.4151]], "relaxed_in": "r²SCAN", "starting_structure": "a measured one from the Crystallography Open Database"}, "values": {"host_band_gap_eV": 5.48, "stable_charges": [2, 1, 0], "transition_levels": [{"charges": "+2/+1", "above_valence_band_eV": 0.56, "below_conduction_band_eV": 4.92}, {"charges": "+1/0", "above_valence_band_eV": 1.63, "below_conduction_band_eV": 3.85}], "formation_energy_with_fermi_level_at_valence_band_top_eV": {"+3": -1.84, "+2": -2.13, "+1": -1.57, "0": 0.05}, "formation_energy_with_fermi_level_in_mid_gap_eV": 0.05, "growth_for_these_energies": {"favours_the_defect": "most", "chemical_potentials_from_elements_at_0_K_eV": {"Mn": null, "Zn": null}, "in_equilibrium_with": null}, "unpaired_electrons": {"+2": 3, "+1": 4, "0": 5}, "capture_of_a_carrier": {"charge_before": 1, "captures": "electron", "zero_phonon_line_eV": 3.85, "relaxation_energy_eV": null, "mean_phonon_energy_meV": null, "huang_rhys_factor": null, "classical_barrier_to_nonradiative_capture_eV": null, "emission_peak_if_radiative_eV": null, "emission_width_at_300_K_eV": null}}, "ground_state": {"method": "r²SCAN", "program": "our DFT code", "energy_above_hull_meV_per_atom": 0, "magnetic_order": "none"}, "notes_on_the_results": {"notes": ["Charges from +3 to −1 were calculated, in a supercell of 92 atoms whose images lie 10.6 Å apart. There, at one mean-value k-point, away from Γ, VASP relaxed 30 defect structures with PBEsol, and then, with r²SCAN, the best at each charge that the defect held. A relaxation stops, often at its first step in the second functional, once it is predicted to gain under 4 meV more in the first or 8 meV in the second, and that gain is counted. One that runs out of steps may have up to 50 meV left. The size correction (after Kumagai and Oba) uses a static permittivity of 7.3.", "Aligned by the mean electrostatic potential, HSE06's valence-band top lies 0.92 eV below r²SCAN's, and its conduction-band bottom 0.46 eV above r²SCAN's, whose gap is 4.10 eV with the supercell's settings. Unless it is said below, a deep level stays put while those edges move, so its depth changes by that edge's shift.", "At a charge of +2, with three unpaired electrons and 89% of the atoms' spin on one Mn, it has 4 O at 1.83 to 1.92 Å, where Zn had 4 O at 1.97 Å. At a charge of +1, with four unpaired electrons and 94% of the atoms' spin on one Mn, it has 4 O at 1.84 to 1.98 Å, where Zn had 4 O at 1.97 Å. At a charge of 0, with five unpaired electrons and 96% of the atoms' spin on one Mn, it has 4 O at 2.04 Å, where Zn had 4 O at 1.97 Å.", "At a charge of +1 the defect can capture an electron from the conduction-band bottom, which frees 3.85 eV. The energy that the atoms then give to phonons is too sensitive to the small forces that were left on the initial structure, so it isn't given, and nor is what follows from it. Any error in HSE06's gap passes into these energies. Transitions within Mn's own d or f shells weren't calculated.", "At a charge of +2 at least one starting structure didn't settle, or rearranged the whole cell, and is left out. Where Mn has a partly filled d or f shell, its levels are less sure, since r²SCAN misplaces such a shell.", "With the Fermi level at the valence-band top, the formation energy is 7.65 eV at a charge of −1. By these runs that charge is never stable, and in a larger cell the defect may not keep it.", "O₂ is taken as no richer than at 1000 K and 1 bar, and all else is at 0 K. Elemental Mn is taken as antiferromagnetic, body-centred cubic δ-Mn. That came out below α-Mn, the real form at room temperature, in the collinear magnetic orders that we calculated. With the Fermi level less than 1.57 eV above the valence-band top its energy is below zero, so it would form until it had pushed the Fermi level back.", "At a charge of +3, where it isn't stable, the last carriers may be the band's own, which only so small a cell holds near the defect. The size correction reaches 2.5 eV, so the energy at a charge of +3 is less sure. The level (+2/+1) lies inside r²SCAN's own valence band, and would leave the gap if it moved with that edge to HSE06's. By this method, the last hole at a charge of +2 is bound hardly more deeply, if at all, than one that traps itself in the perfect crystal, which gains 0.63 eV with its self-interaction avoided. So it may belong or pass to the host, and that charge may not be stable. Only the nearest neighbours are listed, so longer bonds may be left out. HSE06 often makes so wide a gap too narrow, by a few tenths of an eV or, in the widest, by over 2 eV, so levels may lie further from one edge or both than is given, and one just inside the true gap may be missed. The edges' error also passes into the formation energies of charged states, and of those with a shallow or localised carrier.", "A further or more stable competing phase may rule out the chemical potentials that this study found for its formation energies, so those potentials aren't given. The formation energies themselves would hardly change."]}, "run_times": {"this_property": ["Our DFT code, r²SCAN single point (23 atoms, 4×4×4 k-mesh): 10 s on 4 vCPUs (AMD EPYC).", "Our DFT code, HSE06 single point with band energies (23 atoms, 3×3×3 k-mesh, bands at 1 k-point): 18 s on 16 vCPUs (AMD EPYC).", "Our DFT code, r²SCAN single point with band energies (23 atoms, 5×5×5 k-mesh, bands at 4 k-points): 12 s on 4 vCPUs (AMD EPYC).", "Our DFT code, r²SCAN DFPT Γ-point phonons, permittivity and Born charges with their ground state (23 atoms, 4×4×4 k-mesh, further k-points of its own for the field's response): 81 s on 4 vCPUs (AMD EPYC 9R45).", "pydefect, finite-size charge corrections, 30 runs: 2 to 4 s each on 4 vCPUs, summing to 72 s.", "Its runs, timed or not, include those on the perfect crystal, and any on an element, but not those behind its hull of competing phases."]}}